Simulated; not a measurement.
{"formula": "Fe13Si3", "space_group": "Pm-3m", "property": "plasma frequency and Fermi velocity", "method": {"name": "r²SCAN", "program": "The DFT code and BoltzTraP2 26.3.1", "known_error": "In our tests on 28 metals, its plasma frequencies missed the measured ones by 13% in the median and were mostly too high, most of all in the magnets Fe and FeSn, at 1.7 and 2.6 times the measured."}, "notes": ["BoltzTraP2 interpolated the bands from 285 irreducible k-points. The sums over the Fermi surface are at 300 K, without spin–orbit coupling. The plasma frequency is Drude's, unscreened. All electrons are taken to have one mean free path λ, which isn't calculated. Correlations that make electrons heavier are left out.", "These are the figures of the magnetic order that is given, and can change much with that order.", "The remaining notes are on the crystal's structure and ground state.", "r²SCAN puts the magnetic metals Cr, Fe and Co too low in energy beside many of their compounds, so one that has been made can seem unstable, most of all where that element is among its competing phases.", "r²SCAN can give a metal moments that are too large, or that the real one lacks, and can choose the wrong order."], "values": {"plasma_frequency_eV": 4.41, "rms_fermi_velocity_1e5_m_per_s": 3.51, "resistivity_times_mean_free_path_1e-16_ohm_m2": 11.9, "spin_polarisation_of_current_percent": 73}, "structure": {"cell": {"a": 5.661}, "sites": [["Fe", "1a", 0, 0, 0], ["Fe", "1b", 0.5, 0.5, 0.5], ["Fe", "3c", 0, 0.5, 0.5], ["Fe", "8g", 0.2505, 0.2505, 0.2505], ["Si", "3d", 0.5, 0, 0]], "relaxed_in": "r²SCAN", "starting_structure": "a calculated one, made by putting other elements into a structure from the Materials Project or the Crystallography Open Database and relaxing it with the learned potential PET-OMat"}, "ground_state": {"method": "r²SCAN", "program": "dft", "energy_above_hull_meV_per_atom": 17, "magnetic_order": "ferromagnetic"}, "notes_on_the_results": {"notes": ["The mean plasma frequency is 4.10 eV for the majority spin and 1.64 eV for the minority spin, which add in squares. In these sums the two spins have 0.18 and 0.51 states per eV and atom, with root-mean-square velocities of 6.40 and 1.51 × 10⁵ m/s. With one relaxation time, the current's spin polarisation is 73%, in favour of the majority spin."]}, "run_times": {"this_property": ["r²SCAN single point with band energies, 10 runs (16 atoms, 500 k-points, spin-polarised): from 16 s (bands at 28 k-points) to 38 s (bands at 160 k-points) on 16 vCPUs (AMD EPYC), summing to 4.5 min.", "BoltzTraP2, band interpolation and Boltzmann transport, 4 runs (16 atoms, 21 bands): from 9 s (28 irreducible k-points) to 14 s (285 irreducible k-points) on 4 vCPUs (AMD EPYC), summing to 47 s.", "Together these used 76 vCPU-minutes."]}}